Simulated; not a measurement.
{"formula": "WCrMn", "space_group": "Imma", "property": "Bader charges", "method": {"name": "r²SCAN, with Bader's analysis of the density", "program": "our DFT code", "known_error": "In our tests on over 100 crystals, our DFT code's and VASP's mean charges of an element differed by 0.01 e in the median, and by about 0.3 e at most, in perchlorates, where our DFT code's match a calculation with all the electrons."}, "notes": ["A Bader charge is not an oxidation state: in a salt it's usually smaller, and in an alloy it also counts how the atoms share the space.", "Our own script averages the atoms' charges, and gives any maximum of the density on a bond between two like atoms of a non-metal or metalloid to those atoms.", "Electrons between the atoms, as in an electride, count as an atom's unless the density has a maximum there.", "The values leave out spin–orbit coupling.", "The remaining notes are on the crystal's structure and ground state.", "r²SCAN puts the magnetic metals Cr, Fe and Co too low in energy beside many of their compounds, so one that has been made can seem unstable, most of all where that element is among its competing phases.", "A non-collinear magnetic order, of which none was calculated, may be lower.", "r²SCAN can give a metal moments that are too large, or that the real one lacks, and can choose the wrong order."], "caution": "The crystal's structure or ground state is in some doubt; see the notes after the results.", "structure": {"cell": {"a": 4.706, "b": 4.866, "c": 6.743}, "sites": [["W", "4e", 0, 0.25, 0.6252], ["Cr", "4c", 0.25, 0.25, 0.25], ["Mn", "4a", 0, 0, 0]], "relaxed_in": "r²SCAN", "starting_structure": "a calculated one from the Alexandria database"}, "values": {"mean_charges_e": {"W": 0.03, "Cr": 0.15, "Mn": -0.18}, "mean_basin_volumes_Å3": {"W": 16.6, "Cr": 10.7, "Mn": 11.3}}, "ground_state": {"method": "r²SCAN", "program": "our DFT code", "energy_above_hull_meV_per_atom": 201, "magnetic_order": "antiferromagnetic"}, "notes_on_the_results": {"notes": ["The remaining notes are on the crystal's structure and ground state.", "In its magnetic order, a distortion strains the crystal by up to 0.8%, which is averaged out in the structure that is given."]}, "run_times": {"this_property": ["Our DFT code, r²SCAN single point with Bader charges (12 atoms, 576 k-points, spin-polarised): 60 s on 16 vCPUs (AMD EPYC)."]}}